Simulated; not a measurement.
{"material": "NaTaO₃/NaNbO₃ on LaAlO₃(001)", "family": "junctions of perovskite oxides", "design": {"substrate": "LaAlO3", "face": "001", "first": "NaTaO3", "second": "NaNbO3"}, "junction": "NaTaO₃/NaNbO₃ on LaAlO₃(001)", "structure": "perovskite", "substrate": "LaAlO₃", "face": "(001)", "method": {"program": "dft", "version": "0.2.0 for most permittivities and relaxations of superlattices", "settings": "PAW at 520 eV. Each layer is relaxed in r²SCAN as a strained bulk crystal. Its band edges are those of a dielectric-dependent hybrid, which is PBE0 with its share of exact exchange set once to the inverse of the layer's electronic permittivity in r²SCAN. r²SCAN adds the shifts from a finer k-mesh and from spin–orbit coupling. The potentials at the atoms of an r²SCAN superlattice line up the two layers, whose middles are held while the interfaces relax, and the barriers are the mean of its two interfaces'."}, "check_against_measurements": {"summary": "The barrier for holes was compared with five measured junctions (Schafranek et al., 2011; Treske et al., 2015; Baniecki et al., 2017; Kim et al., 2019; Hoffmann et al., 2026), which are too few for a verdict. Two of the five are photoemission values that their authors think 0.3 and 0.4 eV too small, and two more junctions were left out since laboratories disagree. Its mean error was 0.58 eV in a value, more than the measured values' mean size of 0.34 eV, and 0.43 eV in a change between two junctions, which beats predicting no change (0.73 eV) only through one of the five. Two barriers calculated as 1.1 eV were measured as 0.16 and 0.30 eV, and one calculated as −0.54 eV as 0.15 eV. HSE06, which hadn't been chosen beforehand, did better on the same five, with 0.37 eV in a value and 0.16 eV in a change. The barrier for electrons did worse than predicting no change, with a mean error of 1.2 eV on six junctions, whose values were derived from valence offsets and gaps, or from tunnelling fits that their authors call underestimates (Kim et al., 2017 and 2019; Cho et al., 2021). Alloys and the gaps are unchecked.", "properties": {"barrier for holes": {"bar": "missed, with too few cases, an error in a change of 0.43 eV, against a bar of 0.35 and 0.73 for predicting no change, and an error in a value of 0.58 eV, against a bar of 0.17", "least_change_taken_as_resolved": "0.75 eV"}}, "failed": {"barrier for electrons": "an error in a change of 0.83 eV, against a bar of 0.13 and 0.27 for predicting no change"}}, "warnings": "An alloy is one small ordered cell, the interfaces are undoped, and the atoms don't vibrate. Whether a layer could be grown, or would relax its strain, separate or take another structure, is untested. Each bulk layer keeps a centre of inversion, so a ferroelectric is calculated unpolarised. The superlattice's free planes can polarise. In five junctions with a titanate, barring their moves in the plane changed the r²SCAN line-up by up to 0.05 eV. Relaxed in the DFT code's r²SCAN, eleven alloys' lattice constants lay from 0.1% below to 0.8% above the interpolated ones, so an alloy's strains can be out by that much. Two B cations in equal amounts are in rock-salt order, whose gap may be far from a random alloy's. The layers share an AO plane at one interface and a BO₂ plane at the other, and the barriers are the mean of the two. Those planes leave no charge even where the cations' valences differ, so any electron gas is left out.", "definitions": "The barrier for electrons is the second layer's conduction edge less the first's, and that for holes is the first's valence edge less the second's. Of the four methods, the last is the result, and the only one that the check against measurements speaks of. The substrate only sets the lattice in the plane. Strain is positive under tension, against a lattice that in an alloy is interpolated linearly between calculated ones.", "barriers_from_the_first_layer_into_the_second_eV": {"r²SCAN": {"electrons": -0.693, "holes": -0.026}, "HSE06": {"electrons": -0.767, "holes": -0.018}, "dielectric-dependent hybrid": {"electrons": -0.839, "holes": -0.194}, "that hybrid with spin–orbit coupling": {"electrons": -0.745, "holes": -0.2}}, "calculated_alignment": "straddling (type I)", "layers": [{"material": "NaTaO₃", "is_an_ordered_model_of_an_alloy": false, "strains_along_the_cell_vectors_in_the_plane_percent": [-2.31, -2.31], "principal_strains_in_the_plane_percent": [-2.31, -2.31], "strain_along_the_growth_percent": 1.16, "mean_bonds_A": {"Ta–O": 1.97}, "mean_B_O_B_angles_degrees": {"in the plane": 150.8, "across the plane": 160.8}, "electronic_permittivity_r2scan": 4.75, "share_of_exact_exchange": 0.21, "orbitals_of_the_edges_r2scan": {"valence": {"O 2p": 0.992}, "conduction": {"O 2p": 0.014, "Ta 5d": 0.985}}, "gap_eV": {"r²SCAN": 3.209, "HSE06": 4.194, "dielectric-dependent hybrid": 4.59, "that hybrid with spin–orbit coupling": 4.474}, "structure_before_relaxing_A": {"symbols": ["O", "O", "O", "O", "O", "O", "O", "O", "O", "O", "O", "O", "Ta", "Ta", "Ta", "Ta", "Na", "Na", "Na", "Na"], "cell": [[5.363, 0.0, 0.0], [0.0, 5.363, 0.0], [0.0, 0.0, 7.874812]], "positions": [[1.206675, 1.474825, -0.196846], [3.888175, 1.206675, 0.196846], [1.474825, 4.156325, -0.196846], [4.156325, 3.888175, 0.196846], [0.268183, 0.0, 1.968703], [2.413317, 2.6815, 1.968703], [1.206675, 1.474825, 4.134252], [3.888175, 1.206675, 3.74056], [1.474825, 4.156325, 4.134252], [4.156325, 3.888175, 3.74056], [-0.268183, 0.0, 5.906109], [2.949683, 2.6815, 5.906109], [0.0, 0.0, 0.0], [2.6815, 2.6815, 0.0], [0.0, 0.0, 3.937406], [2.6815, 2.6815, 3.937406], [2.6815, 0.0, 1.968703], [0.0, 2.6815, 1.968703], [2.6815, 0.0, 5.906109], [0.0, 2.6815, 5.906109]]}, "structure_after_relaxing_A": {"symbols": ["O", "O", "O", "O", "O", "O", "O", "O", "O", "O", "O", "O", "Ta", "Ta", "Ta", "Ta", "Na", "Na", "Na", "Na"], "cell": [[5.363, 0.0, 0.0], [0.0, 5.363, 0.0], [0.0, 0.0, 7.855208]], "positions": [[1.035281, 1.644196, 7.613564], [3.716781, 1.037304, 0.241644], [1.646219, 4.325696, 7.613564], [4.327719, 3.718804, 0.241644], [0.320839, 0.08571, 1.963802], [2.360661, 2.76721, 1.963802], [1.035281, 1.644196, 4.169247], [3.716781, 1.037304, 3.68596], [1.646219, 4.325696, 4.169247], [4.327719, 3.718804, 3.68596], [5.042161, -0.08571, 5.891406], [3.002339, 2.59579, 5.891406], [0.0, 0.0, -0.0], [2.6815, 2.6815, -0.0], [0.0, -0.0, 3.927604], [2.6815, 2.6815, 3.927604], [2.672479, -0.139004, 1.963802], [0.009021, 2.542496, 1.963802], [2.690521, 0.139004, 5.891406], [-0.009021, 2.820504, 5.891406]]}}, {"material": "NaNbO₃", "is_an_ordered_model_of_an_alloy": false, "strains_along_the_cell_vectors_in_the_plane_percent": [-2.35, -2.35], "principal_strains_in_the_plane_percent": [-2.35, -2.35], "strain_along_the_growth_percent": 1.3, "mean_bonds_A": {"Nb–O": 1.973}, "mean_B_O_B_angles_degrees": {"in the plane": 150.4, "across the plane": 160.7}, "electronic_permittivity_r2scan": 5.56, "share_of_exact_exchange": 0.18, "orbitals_of_the_edges_r2scan": {"valence": {"O 2p": 0.995}, "conduction": {"O 2p": 0.019, "Nb 4d": 0.981}}, "gap_eV": {"r²SCAN": 2.49, "HSE06": 3.409, "dielectric-dependent hybrid": 3.557, "that hybrid with spin–orbit coupling": 3.529}, "structure_before_relaxing_A": {"symbols": ["O", "O", "O", "O", "O", "O", "O", "O", "O", "O", "O", "O", "Nb", "Nb", "Nb", "Nb", "Na", "Na", "Na", "Na"], "cell": [[5.363, 0.0, 0.0], [0.0, 5.363, 0.0], [0.0, 0.0, 7.878562]], "positions": [[1.206675, 1.474825, -0.196961], [3.888175, 1.206675, 0.196961], [1.474825, 4.156325, -0.196961], [4.156325, 3.888175, 0.196961], [0.268155, 0.0, 1.96964], [2.413345, 2.6815, 1.96964], [1.206675, 1.474825, 4.136241], [3.888175, 1.206675, 3.74232], [1.474825, 4.156325, 4.136241], [4.156325, 3.888175, 3.74232], [-0.268155, 0.0, 5.908921], [2.949655, 2.6815, 5.908921], [0.0, 0.0, 0.0], [2.6815, 2.6815, 0.0], [0.0, 0.0, 3.939281], [2.6815, 2.6815, 3.939281], [2.6815, 0.0, 1.96964], [0.0, 2.6815, 1.96964], [2.6815, 0.0, 5.908921], [0.0, 2.6815, 5.908921]]}, "structure_after_relaxing_A": {"symbols": ["O", "O", "O", "O", "O", "O", "O", "O", "O", "O", "O", "O", "Nb", "Nb", "Nb", "Nb", "Na", "Na", "Na", "Na"], "cell": [[5.363, 0.0, 0.0], [0.0, 5.363, 0.0], [0.0, 0.0, 7.867957]], "positions": [[1.029749, 1.64925, 7.624571], [3.711249, 1.03225, 0.243386], [1.651751, 4.33075, 7.624571], [4.333251, 3.71375, 0.243386], [0.322551, 0.088293, 1.966989], [2.358949, 2.769793, 1.966989], [1.029749, 1.64925, 4.177364], [3.711249, 1.03225, 3.690593], [1.651751, 4.33075, 4.177364], [4.333251, 3.71375, 3.690593], [5.040449, -0.088293, 5.900968], [3.004051, 2.593207, 5.900968], [0.0, 0.0, 0.0], [2.6815, 2.6815, 0.0], [0.0, 0.0, 3.933978], [2.6815, 2.6815, 3.933978], [2.672214, -0.144061, 1.966989], [0.009286, 2.537439, 1.966989], [2.690786, 0.144061, 5.900968], [-0.009286, 2.825561, 5.900968]]}}], "superlattice": {"thicknesses_A": {"NaNbO₃": 21.6, "NaTaO₃": 25.5}, "atoms_held": [1, 3, 6, 8, 11, 14, 17, 20, 23, 26, 29, 31, 34, 36, 39, 42, 45, 48, 51, 53, 56, 59, 63, 66, 70, 73, 76, 79, 82, 85, 89, 92, 95, 98, 102, 105, 108, 111, 115, 118], "structure_before_relaxing_A": {"symbols": ["O", "O", "O", "O", "O", "O", "O", "O", "O", "O", "O", "O", "O", "O", "O", "O", "O", "O", "O", "O", "O", "O", "O", "O", "O", "O", "O", "O", "O", "O", "O", "O", "O", "Nb", "Nb", "Nb", "Nb", "Nb", "Nb", "Nb", "Nb", "Nb", "Nb", "Nb", "Na", "Na", "Na", "Na", "Na", "Na", "Na", "Na", "Na", "Na", "Na", "O", "O", "O", "O", "O", "O", "O", "O", "O", "O", "O", "O", "O", "O", "O", "O", "O", "O", "O", "O", "O", "O", "O", "O", "O", "O", "O", "O", "O", "O", "O", "O", "O", "O", "O", "O", "O", "O", "O", "Ta", "Ta", "Ta", "Ta", "Ta", "Ta", "Ta", "Ta", "Ta", "Ta", "Ta", "Ta", "Ta", "Na", "Na", "Na", "Na", "Na", "Na", "Na", "Na", "Na", "Na", "Na", "Na", "Na"], "cell": [[5.363, 0.0, 0.0], [0.0, 5.363, 0.0], [0.0, 0.0, 47.166308]], "positions": [[1.029749, 1.64925, 46.922922], [1.029749, 1.64925, 7.624571], [1.029749, 1.64925, 15.492528], [3.711249, 1.03225, 8.111343], [3.711249, 1.03225, 15.9793], [1.651751, 4.33075, 46.922922], [1.651751, 4.33075, 7.624571], [1.651751, 4.33075, 15.492528], [4.333251, 3.71375, 8.111343], [4.333251, 3.71375, 15.9793], [0.322551, 0.088293, 1.966989], [0.322551, 0.088293, 9.834946], [0.322551, 0.088293, 17.702903], [2.358949, 2.769793, 1.966989], [2.358949, 2.769793, 9.834946], [2.358949, 2.769793, 17.702903], [1.029749, 1.64925, 4.177364], [1.029749, 1.64925, 12.045321], [1.029749, 1.64925, 19.913278], [3.711249, 1.03225, 3.690593], [3.711249, 1.03225, 11.55855], [3.711249, 1.03225, 19.426507], [1.651751, 4.33075, 4.177364], [1.651751, 4.33075, 12.045321], [1.651751, 4.33075, 19.913278], [4.333251, 3.71375, 3.690593], [4.333251, 3.71375, 11.55855], [4.333251, 3.71375, 19.426507], [5.040449, 5.274707, 5.900968], [5.040449, 5.274707, 13.768925], [3.004051, 2.593207, 5.900968], [3.004051, 2.593207, 13.768925], [3.004051, 2.593207, 21.636882], [0.0, 0.0, 0.0], [0.0, 0.0, 7.867957], [0.0, 0.0, 15.735914], [2.6815, 2.6815, 7.867957], [2.6815, 2.6815, 15.735914], [0.0, 0.0, 3.933978], [0.0, 0.0, 11.801935], [0.0, 0.0, 19.669892], [2.6815, 2.6815, 3.933978], [2.6815, 2.6815, 11.801935], [2.6815, 2.6815, 19.669892], [2.672214, 5.218939, 1.966989], [2.672214, 5.218939, 9.834946], [2.672214, 5.218939, 17.702903], [0.009286, 2.537439, 1.966989], [0.009286, 2.537439, 9.834946], [0.009286, 2.537439, 17.702903], [2.690786, 0.144061, 5.900968], [2.690786, 0.144061, 13.768925], [5.353714, 2.825561, 5.900968], [5.353714, 2.825561, 13.768925], [5.353714, 2.825561, 21.636882], [1.035281, 1.644196, 23.35904], [1.035281, 1.644196, 31.214248], [1.035281, 1.644196, 39.069456], [3.716781, 1.037304, 23.842328], [3.716781, 1.037304, 31.697536], [3.716781, 1.037304, 39.552744], [3.716781, 1.037304, 0.241644], [1.646219, 4.325696, 23.35904], [1.646219, 4.325696, 31.214248], [1.646219, 4.325696, 39.069456], [4.327719, 3.718804, 23.842328], [4.327719, 3.718804, 31.697536], [4.327719, 3.718804, 39.552744], [4.327719, 3.718804, 0.241644], [0.320839, 0.08571, 25.564486], [0.320839, 0.08571, 33.419694], [0.320839, 0.08571, 41.274902], [2.360661, 2.76721, 25.564486], [2.360661, 2.76721, 33.419694], [2.360661, 2.76721, 41.274902], [1.035281, 1.644196, 27.769931], [1.035281, 1.644196, 35.625139], [1.035281, 1.644196, 43.480347], [3.716781, 1.037304, 27.286644], [3.716781, 1.037304, 35.141852], [3.716781, 1.037304, 42.99706], [1.646219, 4.325696, 27.769931], [1.646219, 4.325696, 35.625139], [1.646219, 4.325696, 43.480347], [4.327719, 3.718804, 27.286644], [4.327719, 3.718804, 35.141852], [4.327719, 3.718804, 42.99706], [5.042161, 5.27729, 21.636882], [5.042161, 5.27729, 29.49209], [5.042161, 5.27729, 37.347298], [5.042161, 5.27729, 45.202506], [3.002339, 2.59579, 29.49209], [3.002339, 2.59579, 37.347298], [3.002339, 2.59579, 45.202506], [0.0, 0.0, 23.600684], [0.0, 0.0, 31.455892], [0.0, 0.0, 39.3111], [2.6815, 2.6815, 23.600684], [2.6815, 2.6815, 31.455892], [2.6815, 2.6815, 39.3111], [2.6815, 2.6815, 0.0], [0.0, 0.0, 27.528288], [0.0, 0.0, 35.383496], [0.0, 0.0, 43.238704], [2.6815, 2.6815, 27.528288], [2.6815, 2.6815, 35.383496], [2.6815, 2.6815, 43.238704], [2.672479, 5.223996, 25.564486], [2.672479, 5.223996, 33.419694], [2.672479, 5.223996, 41.274902], [0.009021, 2.542496, 25.564486], [0.009021, 2.542496, 33.419694], [0.009021, 2.542496, 41.274902], [2.690521, 0.139004, 21.636882], [2.690521, 0.139004, 29.49209], [2.690521, 0.139004, 37.347298], [2.690521, 0.139004, 45.202506], [5.353979, 2.820504, 29.49209], [5.353979, 2.820504, 37.347298], [5.353979, 2.820504, 45.202506]]}, "structure_after_relaxing_A": {"symbols": ["O", "O", "O", "O", "O", "O", "O", "O", "O", "O", "O", "O", "O", "O", "O", "O", "O", "O", "O", "O", "O", "O", "O", "O", "O", "O", "O", "O", "O", "O", "O", "O", "O", "Nb", "Nb", "Nb", "Nb", "Nb", "Nb", "Nb", "Nb", "Nb", "Nb", "Nb", "Na", "Na", "Na", "Na", "Na", "Na", "Na", "Na", "Na", "Na", "Na", "O", "O", "O", "O", "O", "O", "O", "O", "O", "O", "O", "O", "O", "O", "O", "O", "O", "O", "O", "O", "O", "O", "O", "O", "O", "O", "O", "O", "O", "O", "O", "O", "O", "O", "O", "O", "O", "O", "O", "Ta", "Ta", "Ta", "Ta", "Ta", "Ta", "Ta", "Ta", "Ta", "Ta", "Ta", "Ta", "Ta", "Na", "Na", "Na", "Na", "Na", "Na", "Na", "Na", "Na", "Na", "Na", "Na", "Na"], "cell": [[5.363, 0.0, 0.0], [0.0, 5.363, 0.0], [0.0, 0.0, 47.166308]], "positions": [[1.031923, 1.64794, 46.924068], [1.029749, 1.64925, 7.624571], [1.029634, 1.648885, 15.492042], [3.711249, 1.03225, 8.111343], [3.711221, 1.031742, 15.979926], [1.650547, 4.329378, 46.924223], [1.651751, 4.33075, 7.624571], [1.651881, 4.330372, 15.492018], [4.333251, 3.71375, 8.111343], [4.333324, 3.71325, 15.979917], [0.323035, 0.087263, 1.967658], [0.322551, 0.088293, 9.834946], [0.32287, 0.087382, 17.703292], [2.358839, 2.769004, 1.964517], [2.358949, 2.769793, 9.834946], [2.358742, 2.768875, 17.703283], [1.029905, 1.649228, 4.178097], [1.029749, 1.64925, 12.045321], [1.03005, 1.647996, 19.912008], [3.711507, 1.032526, 3.690959], [3.711249, 1.03225, 11.55855], [3.711228, 1.031502, 19.425904], [1.651905, 4.330514, 4.178111], [1.651751, 4.33075, 12.045321], [1.651185, 4.329447, 19.912456], [4.333085, 3.713751, 3.690744], [4.333251, 3.71375, 11.55855], [4.33299, 3.713128, 19.426254], [5.039996, 5.274876, 5.901217], [5.040449, 5.274707, 13.768925], [3.004044, 2.593593, 5.900341], [3.004051, 2.593207, 13.768925], [3.004015, 2.594535, 21.638082], [0.000257, -0.000238, 0.000663], [0.0, 0.0, 7.867957], [6.8e-05, -0.000464, 15.736036], [2.6815, 2.6815, 7.867957], [2.681471, 2.681028, 15.736019], [0.00017, -0.000137, 3.934146], [0.0, 0.0, 11.801935], [-0.000356, -0.000773, 19.670155], [2.681258, 2.681519, 3.933112], [2.6815, 2.6815, 11.801935], [2.681504, 2.680452, 19.670159], [2.672704, 5.218739, 1.969516], [2.672214, 5.218939, 9.834946], [2.672332, 5.217571, 17.702584], [0.009153, 2.53616, 1.969176], [0.009286, 2.537439, 9.834946], [0.009085, 2.536169, 17.70269], [2.690522, 0.144695, 5.901204], [2.690786, 0.144061, 13.768925], [5.353767, 2.826002, 5.901176], [5.353714, 2.825561, 13.768925], [5.353827, 2.824023, 21.632875], [1.034694, 1.644845, 23.356786], [1.035281, 1.644196, 31.214248], [1.035232, 1.644354, 39.068933], [3.716493, 1.037248, 23.843919], [3.716781, 1.037304, 31.697536], [3.71678, 1.037125, 39.553251], [3.714666, 1.035865, 0.244382], [1.646536, 4.326226, 23.356325], [1.646219, 4.325696, 31.214248], [1.646534, 4.325722, 39.068975], [4.327777, 3.718858, 23.843481], [4.327719, 3.718804, 31.697536], [4.327953, 3.718618, 39.553317], [4.329335, 3.717226, 0.244483], [0.322418, 0.085921, 25.564983], [0.320839, 0.08571, 33.419694], [0.322386, 0.086019, 41.274119], [2.359292, 2.767436, 25.564984], [2.360661, 2.76721, 33.419694], [2.360031, 2.767273, 41.275221], [1.035222, 1.644108, 27.770868], [1.035281, 1.644196, 35.625139], [1.035225, 1.644473, 43.482179], [3.716699, 1.037, 27.286057], [3.716781, 1.037304, 35.141852], [3.716783, 1.037187, 42.996271], [1.64635, 4.325581, 27.770885], [1.646219, 4.325696, 35.625139], [1.646706, 4.325751, 43.481958], [4.327872, 3.718538, 27.286014], [4.327719, 3.718804, 35.141852], [4.327998, 3.718469, 42.996282], [5.04042, 5.275392, 21.638104], [5.041568, 5.277049, 29.492171], [5.042161, 5.27729, 37.347298], [5.040827, 5.276587, 45.200139], [3.002996, 2.595542, 29.49219], [3.002339, 2.59579, 37.347298], [3.003935, 2.594758, 45.20312], [2.4e-05, 0.000377, 23.6011], [0.0, 0.0, 31.455892], [0.000177, -6e-05, 39.310851], [2.681189, 2.681592, 23.601077], [2.6815, 2.6815, 31.455892], [2.681584, 2.681418, 39.311163], [2.681546, 2.681312, 0.000474], [7.3e-05, -0.000168, 27.528446], [0.0, 0.0, 35.383496], [0.000475, 1.5e-05, 43.237717], [2.681531, 2.681311, 27.528471], [2.6815, 2.6815, 35.383496], [2.681642, 2.681371, 43.238959], [2.67317, 5.222918, 25.564393], [2.672479, 5.223996, 33.419694], [2.673399, 5.223078, 41.274961], [0.008306, 2.541491, 25.564256], [0.009021, 2.542496, 33.419694], [0.008758, 2.541721, 41.274965], [2.689826, 0.141444, 21.632945], [2.690064, 0.139482, 29.492235], [2.690521, 0.139004, 37.347298], [2.6901, 0.139401, 45.204726], [5.354476, 2.82099, 29.492223], [5.353979, 2.820504, 37.347298], [5.354655, 2.822031, 45.205019]]}}, "run_times": ["r²SCAN relaxation of a strained layer in the DFT code, 4 runs (20 atoms): 34 to 67 s each on 16 vCPUs (AMD EPYC, Intel Xeon).", "r²SCAN bands and permittivity of a strained layer in the DFT code, 2 runs (20 atoms): 59 to 62 s each on 16 vCPUs (AMD EPYC).", "r²SCAN, HSE06, dielectric-dependent hybrid and spin–orbit levels of a strained layer in the DFT code, 2 runs (20 atoms): 102 to 112 s each on 16 vCPUs (AMD EPYC, Intel Xeon).", "r²SCAN relaxation of the superlattice (120 atoms): 97 s on 16 vCPUs (AMD EPYC)."]}